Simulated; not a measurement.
{"formula": "IrAs3", "space_group": "Im-3", "property": "relaxed structure and ground state", "method": {"name": "PBE+D3", "program": "dft", "in_general": "The crystal is relaxed with density functional theory in a plane-wave PAW code, using PBE+D3, with spin. That is PBE, a GGA functional, with the D3(BJ) correction for dispersion forces. DFT starts from a learned potential's guess (PET-MAD or PET-OMat) where that lies near the starting structure, and from the starting structure too where the guess goes far. A few collinear magnetic orders are tried wherever a moment survives, and the relaxation keeps the starting symmetry unless such an order lowers it. All this is at 0 K, for perfectly ordered crystals, without zero-point energy, spin–orbit coupling or a Hubbard U."}, "values": {"volume_Å3_per_atom": 19.18, "density_g_per_cm3": 9.02, "formation_energy_eV_per_atom": -0.406, "band_gap_eV": 0.16, "least_direct_gap_eV": 0.16, "magnetic_order": "none"}, "structure": {"cell": {"a": 8.499}, "sites": [["Ir", "8c", 0.25, 0.25, 0.25], ["As", "24g", 0, 0.1455, 0.3482]], "relaxed_in": "PBE+D3", "starting_structure": "a measured one from the Crystallography Open Database", "before_relaxation": {"space_group": "Im-3", "cell": {"a": 8.467}, "sites": [["Ir", "8c", 0.25, 0.25, 0.25], ["As", "24g", 0, 0.1454, 0.3477]]}}, "measured": ["Measured at an unlisted temperature: a = 8.467 Å (Acta Chemica Scandinavica A 28, 99, 1974; COD 9016517). The relaxed volume is 1.1% larger. In the measured cell, the relaxed fractional coordinates put every atom within 0.01 Å of its measured place."], "notes_on_the_results": {"notes": ["Relaxed IrAs₃: space group Im-3, 16 atoms in the primitive cell, 19.18 Å³ per atom, 9.02 g/cm³", "Neighbours: Ir has 6 As at 2.45 Å [IrAs₆ octahedron, angles 84 to 96°]. As has 2 Ir at 2.45 Å and 2 As at 2.47 and 2.58 Å.", "Formation energy: −0.406 eV per atom, from fcc Ir (space group Fm-3m) and grey As (space group R-3m).", "Magnetism: no moments survive from a start with parallel spins.", "Band gap (PBE+D3): 0.16 eV, direct, at Γ."]}, "run_times": {"this_calculation": ["PBE+D3 single point, 5 runs (16 atoms): from 6 s (5×5×5 k-mesh) to 24 s (6×6×6 k-mesh) on 4 vCPUs, summing to 78 s.", "PBE+D3 relaxation (16 atoms, 4×4×4 k-mesh, 4 steps): 22 s on 4 vCPUs (Intel Xeon).", "PBE+D3 single point with band energies, 3 runs (16 atoms, 5×5×5 k-mesh): from 14 s (bands at 2 k-points) to 33 s (bands at 35 k-points) on 4 vCPUs (Intel Xeon), summing to 62 s.", "s-dftd3, D3 dispersion energies at several volumes (16 atoms): 1 s on 4 vCPUs (AMD EPYC).", "Together these used 11 vCPU-minutes."]}}